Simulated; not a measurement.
{"series": "cyclo[C(CH2CH3)(SiI)CHCHCHCH]* → cyclo[C(CH2CH3)(Si)CHCHCHCH]* + I*, on the clean faces of conductors", "what_changes": "the face", "about": "These values are gathered from the members' own records, and the series may have further members that aren't given here. A pair of members is compared in the methods that have both. The methods disagree on it if two put it in opposite orders, each by more than any stated margin, and it's otherwise too close to tell if one is within that margin. Signs are counted likewise. A percentage is null where the mean size is within the margin. Agreement between methods doesn't show that they're right.", "quantities": [{"quantity": "the reaction's energy, in eV", "methods_and_checks": ["Plane-wave PAW DFT. rev-vdW-DF2 made the structures and vibrations, from starts that learned potentials proposed, and r²SCAN+rVV10, optB88-vdW and RPBE are single points on those structures. optB88-vdW is close kin to rev-vdW-DF2, so their agreement shows little, and RPBE has no dispersion, so it binds large fragments too weakly. A star marks what is adsorbed. Each fragment is alone in its cell on a clean face, where a film that grows is crowded and rough. Energies are electronic, with no zero-point energy unless they say so. Against 9 binding energies of H, O and small molecules on Ru, Rh and Ir, derived from measurements, the mean absolute error was 0.33 eV (29% of the mean size) in rev-vdW-DF2, 0.49 (43%) in r²SCAN+rVV10, 0.33 (29%) in optB88-vdW and 0.29 (25%) in RPBE. In rev-vdW-DF2, all of them were too strong. RPBE's error is mostly that of NH₃ and two alkanes, which it binds too weakly or not at all. In rev-vdW-DF2, 7 differences between them of over 0.2 eV (0.61 on average) were 25% off, and 100% had the right sign. So rev-vdW-DF2 missed our pass mark (0.2 eV and 25%, with differences under 50% off and 85% right in sign). Trends between faces are barely tested. No measured case had a halogen, a precursor or a large ligand, or was on Mo or a compound."], "members": [{"member": "CoSi₂(110)", "rev-vdW-DF2": -0.26, "r²SCAN+rVV10": -0.42, "optB88-vdW": -0.09, "RPBE": -0.54}, {"member": "CoSi₂(111)", "rev-vdW-DF2": -0.37, "r²SCAN+rVV10": -0.52, "optB88-vdW": -0.22, "RPBE": -0.92}, {"member": "CsCl-type RuSi(110)", "rev-vdW-DF2": -0.13, "r²SCAN+rVV10": -0.1, "optB88-vdW": -0.05, "RPBE": 0.04}, {"member": "IrSi(011)", "rev-vdW-DF2": 0.16, "r²SCAN+rVV10": 0.19, "optB88-vdW": 0.07, "RPBE": -0.34}, {"member": "NiSi(010)", "rev-vdW-DF2": -0.12, "r²SCAN+rVV10": -0.15, "optB88-vdW": -0.04, "RPBE": -0.07}, {"member": "NiSi(111)", "rev-vdW-DF2": -0.58, "r²SCAN+rVV10": -0.71, "optB88-vdW": -0.62, "RPBE": -0.7}, {"member": "NiSi₂(111)", "rev-vdW-DF2": 0.01, "r²SCAN+rVV10": -0.03, "optB88-vdW": -0.01, "RPBE": -0.08}, {"member": "δ-Ni₂Si(100)", "rev-vdW-DF2": -1.01, "r²SCAN+rVV10": -1.14, "optB88-vdW": -1.0, "RPBE": -1.09}], "agreement": {"margin": 0.05, "all methods but RPBE": {"on_each_member's_sign": {"agree": 5, "disagree": 0, "too_close_to_tell": 3}, "on_each_pair's_order": {"agree": 23, "disagree": 0, "too_close_to_tell": 5}}, "all methods": {"on_each_member's_sign": {"agree": 4, "disagree": 1, "too_close_to_tell": 3}, "on_each_pair's_order": {"agree": 19, "disagree": 5, "too_close_to_tell": 4}}, "r²SCAN+rVV10 against rev-vdW-DF2": {"on_each_member's_sign": {"agree": 7, "disagree": 0, "too_close_to_tell": 1}, "on_each_pair's_order": {"agree": 27, "disagree": 0, "too_close_to_tell": 1}, "mean_difference": -0.0725, "mean_absolute_difference_as_percent_of_the_mean_size": 26.5, "mean_absolute_difference_in_changes_between_members_as_percent_of_their_mean_size": 21.8}, "optB88-vdW against rev-vdW-DF2": {"on_each_member's_sign": {"agree": 5, "disagree": 0, "too_close_to_tell": 3}, "on_each_pair's_order": {"agree": 23, "disagree": 0, "too_close_to_tell": 5}, "mean_difference": 0.0425, "mean_absolute_difference_as_percent_of_the_mean_size": 24.2, "mean_absolute_difference_in_changes_between_members_as_percent_of_their_mean_size": 26.1}, "RPBE against rev-vdW-DF2": {"on_each_member's_sign": {"agree": 5, "disagree": 1, "too_close_to_tell": 2}, "on_each_pair's_order": {"agree": 21, "disagree": 5, "too_close_to_tell": 2}, "mean_difference": -0.175, "mean_absolute_difference_as_percent_of_the_mean_size": 69.7, "mean_absolute_difference_in_changes_between_members_as_percent_of_their_mean_size": 70.0}}}, {"quantity": "the barrier, as the rise from the reactants to the highest of them, the top and the products, in eV", "methods_and_checks": ["Plane-wave PAW DFT. rev-vdW-DF2 made the structures and vibrations, from starts that learned potentials proposed, and r²SCAN+rVV10, optB88-vdW and RPBE are single points on those structures. optB88-vdW is close kin to rev-vdW-DF2, so their agreement shows little, and RPBE has no dispersion, so it binds large fragments too weakly. A star marks what is adsorbed. Each fragment is alone in its cell on a clean face, where a film that grows is crowded and rough. Energies are electronic, with no zero-point energy unless they say so. Against 15 barriers of small molecules on Ru, Rh, Ir and NiAl, derived from measurements (three are those of functionals that match molecular beams, one of them RPBE), the mean absolute error was 0.41 eV (46% of the mean size) in rev-vdW-DF2, 0.50 (55%) in r²SCAN+rVV10, 0.35 (39%) in optB88-vdW and 0.16 (18%) in RPBE. On average rev-vdW-DF2 put the 7 from the gas 0.56 eV (77%) too low, the 5 splittings on the surface 0.29 eV (31%) too low and the 3 recombinations 0.28 eV (22%) too high. In rev-vdW-DF2, 29 differences between them of over 0.2 eV (0.87 on average) were 58% off, and 86% had the right sign. So rev-vdW-DF2 missed our pass mark (0.2 eV and 25%, with differences under 50% off and 85% right in sign). RPBE met it. Trends between faces are barely tested. No measured case had a halogen, a precursor or a large ligand, or was on Mo or a silicide."], "members": [{"member": "CoSi₂(110)", "r²SCAN+rVV10": 0.48, "optB88-vdW": 0.52, "RPBE": 0.4}, {"member": "CoSi₂(111)", "note": "On a rigid slab the saddle has no imaginary mode, so its lowest one is left out of the rates. ", "rev-vdW-DF2": 0.37, "r²SCAN+rVV10": 0.43, "optB88-vdW": 0.41, "RPBE": 0.16}, {"member": "CsCl-type RuSi(110)", "rev-vdW-DF2": 0.19, "r²SCAN+rVV10": 0.27, "optB88-vdW": 0.26, "RPBE": 0.49}, {"member": "IrSi(011)", "note": "On a rigid slab the saddle has no imaginary mode, so its lowest one is left out of the rates.", "rev-vdW-DF2": 0.19, "r²SCAN+rVV10": 0.2, "optB88-vdW": 0.13, "RPBE": 0.0}, {"member": "NiSi(010)", "note": "On a rigid slab the saddle has no imaginary mode, so its lowest one is left out of the rates.", "rev-vdW-DF2": 0.0, "r²SCAN+rVV10": 0.0, "optB88-vdW": 0.01, "RPBE": 0.01}, {"member": "NiSi(111)", "note": "On a rigid slab the saddle has no imaginary mode, so its lowest one is left out of the rates. The top moves an atom of the slab by 0.86 Å, so it doesn't simply lie on the face as that was cut. ", "rev-vdW-DF2": 0.33, "r²SCAN+rVV10": 0.28, "optB88-vdW": 0.24, "RPBE": 0.13}, {"member": "NiSi₂(111)", "rev-vdW-DF2": 0.16, "r²SCAN+rVV10": 0.2, "optB88-vdW": 0.15, "RPBE": 0.15}, {"member": "δ-Ni₂Si(100)", "rev-vdW-DF2": 0.1, "r²SCAN+rVV10": 0.14, "optB88-vdW": 0.0, "RPBE": 0.02}]}]}